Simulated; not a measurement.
{"formula": "Ba2IrO4", "space_group": "P4/mmm", "property": "effective masses", "method": {"name": "r²SCAN without spin–orbit coupling or phonons, as the bare bands' conductivity masses, averaged over each edge's carriers at 300 K", "program": "The DFT code and BoltzTraP2 26.3.1", "known_error": "We have no test on magnets or on bands as narrow as its electrons' and holes', whose masses depend strongly on the functional, and whose real carriers often hop as small polarons."}, "notes": ["A carrier's mass is the harmonic mean over directions.", "The distance to the next band is the least at one k-point, among the states within 0.1 eV of the edge.", "Spin–orbit coupling on its heavy atoms can change the masses markedly.", "The moments are held in their order, which a real crystal may have lost at 300 K. Another order, even of nearly the same energy, can halve or double a heavy mass.", "The remaining notes are on the crystal's structure and ground state.", "With spin–orbit coupling a gap in r²SCAN is usually too narrow, so it needn't be nearer the real one than the gap without.", "The magnetic orders were compared without spin–orbit coupling, which is strong on Ir, and can change which is lowest.", "r²SCAN can choose the wrong magnetic order, or give one to a crystal that really has none."], "caution": "Some of these results are doubtful; see the notes after them.", "values": {"electron_mass_mₑ": 11, "electron_masses_by_direction_mₑ": {"in the ab plane": 10, "along c": 15}, "electron_density_of_states_mass_mₑ": 12, "effective_density_of_conduction_states_at_300_K_per_cm3": 1e+21, "distance_to_the_next_conduction_band_of_its_spin_eV": 0.0, "hole_mass_mₑ": 12, "hole_masses_by_direction_mₑ": {"in the ab plane": 9.8, "along c": 26}, "hole_density_of_states_mass_mₑ": 15, "effective_density_of_valence_states_at_300_K_per_cm3": 1.4e+21, "distance_to_the_next_valence_band_of_its_spin_eV": 0.47}, "structure": {"cell": {"a": 6.075, "c": 3.635}, "sites": [["Ba", "2e", 0, 0.5, 0.5], ["Ir", "1a", 0, 0, 0], ["O", "4j", 0.2221, 0.2221, 0]], "relaxed_in": "r²SCAN", "starting_structure": "a calculated one from the Alexandria database"}, "ground_state": {"method": "r²SCAN", "program": "dft", "energy_above_hull_meV_per_atom": 20, "magnetic_order": "antiferromagnetic"}, "notes_on_the_results": {"notes": ["Two bands of one spin meet at the conduction bottom.", "The gap of these bands, 1.04 eV, is well under HSE06's, 2.36, so their edges may be other states than the real ones, or have other shapes.", "The magnetic cell is twice as large as the crystal's primitive cell. That folds the bands, so the next band can be the same one, brought from another wavevector.", "The remaining notes are on the crystal's structure and ground state.", "Another structure of this formula, one built by analogy with a form of Sr₂IrO₄, in space group I4_1/acd, lies 8 meV per atom below the crystal.", "Another structure of this formula, one from the Materials Project in space group I4/mmm, lies 6 meV per atom below the crystal.", "Without a U, the gap in r²SCAN of a compound with moments on an open d shell can be several times too narrow."]}, "run_times": {"this_property": ["r²SCAN single point with band energies, 4 runs (14 atoms, 150 k-points, spin-polarised): from 10 s (bands at 30 k-points) to 35 s (bands at 320 k-points) on 16 vCPUs (AMD EPYC), summing to 94 s.", "r²SCAN single point with band energies (14 atoms, 150 k-points, bands at 1 k-point, spin-polarised): 18 s on 4 vCPUs (AMD EPYC).", "BoltzTraP2, band interpolation and Boltzmann transport (14 atoms, 8 bands, 141 irreducible k-points): 5 s on 4 vCPUs (AMD EPYC).", "Together these used 27 vCPU-minutes."]}}